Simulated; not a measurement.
{"film": "Rh", "face": "Rh(211)", "precursor": "Rh(CH2CHCHCH2)Cp", "co_reactants": ["N2H4"], "abbreviations": {"CpH": "cyclopentadiene, C5H6", "Cp": "cyclopentadienyl, C5H5"}, "about": "A calculated cycle of thermal atomic layer deposition (ALD), in growth on one face of the film itself, so it says nothing of nucleation on another material. Its values are calculated, and use a measurement only where they say so. The precursor and the process may never have been tried, and volatility wasn't calculated. * marks an adsorbed species, (g) a gas and (s) a solid. Formulas show which atoms are joined, and no multiple bonds.", "caveat": "In rev-vdW-DF2's tests of this slab with Cl, CO and an adatom, a finer k-mesh than the energies' moved an energy of adsorption by up to 0.02 eV (1.3%), a wider cell (where the site was the same) by 0.006 eV (0.4%), and more held layers by 0.03 eV (1.7%), where the percentages are of those energies' mean size. The clean slab has no moment in rev-vdW-DF2, but r²SCAN+rVV10 has a magnetic state that is 2 meV an atom lower, which isn't used.", "series": ["Thermal ALD on Rh(211) with N2H4, in which the metal's precursor changes", "Thermal ALD on Rh(211) from Rh(CH2CHCHCH2)Cp, in which the co-reactant changes", "Thermal ALD from Rh(CH2CHCHCH2)Cp and N2H4, in which the film or its face changes"], "conditions": "Rh(CH2CHCHCH2)Cp at 10 Pa for 2 s, then N2H4 at 100 Pa for 10 s, each followed by 5 s in vacuum.", "method": {"slab": "The slab was cut from the crystal at rev-vdW-DF2's lattice (a = 3.811 Å), and is 8.4 Å thick, with its lowest 50% of atoms held. It has (111) terraces three atoms wide, between (100) steps.", "dft": "Plane-wave PAW DFT in our DFT code. Each adsorbed fragment and each step was calculated alone on a slab about 11 to 14 Å wide. Learned potentials proposed poses and paths, and rev-vdW-DF2 gave the structures and the adsorbates' harmonic vibrations. r²SCAN+rVV10, optB88-vdW and RPBE are single points on those. optB88-vdW is close kin to rev-vdW-DF2, so their agreement shows little. RPBE has no dispersion, and can leave a molecule unbound on those structures, which acts as a false barrier to its landing, so its kinetics means little for bulky precursors.", "network": "The steps were listed by rule: the loss of each ligand, the scissions of small fragments, chosen transfers of H and of ligands, and the ways to volatile products. A step outside that list may be faster. A metal complex or silane that any of our cycles doses is taken only in the pose in which it lands, even where a step makes it on the face. Some have a form that is lower by 0.2 to about 2 eV, so such a step can be far too slow. A larger ligand breaks down only by the one or two routes that a rough search with the learned potential PET-MAD found easiest, and takes H in one order. That choice matters: for one Ru precursor, adding other cycles' carbon fragments cut the growth 7 to 600 times, and the precursor's own deposition thousands of times.", "rates": "Harmonic transition-state theory, on the adsorbates' own modes less a saddle's lowest, with those under 50 cm⁻¹ raised to that, and ideal gases with their full entropy. There's no tunnelling, and equivalent paths count once. Diffusion and a molecule's landing in its adsorbed state are assumed to have no barrier. An atom joins or leaves a solid, with no barrier, as a bare adatom. On a flat face a lone one usually lies well above the solid, so the last ligand may leave more easily at a real step or island. A metal atom can also do so with one of the face's O, as at a kink, and in a further run with one halogen. Either can give etching, which may or may not be real. Where DFT's layers of a compound film's own elements, or of Al or Zn, gather into islands, atoms also pass straight between those and the solids, which can speed etching as well as growth, though a step's values are a lone adatom's. Other atoms first have to leave theirs.", "simulation": "Our own mean-field rate equations, with 15 sites a nm² and nothing fitted to measurements, ran from the clean face for up to 100 cycles. Residues can go on building up for thousands, so even a growth that isn't marked as still changing may later fall, or stop. By-products never return, one with a metal, Si or B but no C or H leaves no faster than its vapour pressure in that functional allows (where it isn't also a reactant, and the calculated solids and 100 Pa of O2 can make it up; RPBE's is often many powers of ten above the others', and can give false etching), and the face keeps its structure. In a cycle, residues stay on top and block the face, and a solid that their chemical potentials favour is only noted. The precursor was also run by itself, on the steps that all its cycles on this face share, and once more with its metal's carbides, nitrides, oxides and phosphides free to grow and one atomic layer of the film within reach. Any carbon of its own can also become graphite, with no barrier, in a third such run, and in no other. In those three its own O, and its N except on a nitride, are crowded as its other fragments are. No other solid has a surface of its own, so the model can miss the growth of an oxide that ends a real window. The cycles ended sooner only where they repeated exactly, or were very slow to integrate. Any others are marked as still changing if their deposit varied by over 5% plus 0.005 atoms a nm² in the last 30, unless they swing. A swing's mean can depend on the time steps. Bare foreign adatoms that are under 1e-20 a site name no solid, unless the face also holds islands of them, or bare carbon chains.", "crowding": "A fragment's binding weakens as in DFT's layers of it, or of one with the same two or more atoms other than H, and steeply beyond the densest, which a small cell can make too sharp for a large ligand. Any other, and NH3, is raised by the layer's spreading pressure times its van der Waals footprint, and if it's volatile by at most its binding. Any attraction in DFT's layers is left out, unless single atoms gather into islands. A gas with a calculated vapour pressure counts as volatile above 1e-4 Pa, a sharp switch that can itself start or stop the growth. Only this cycle's own layers lend their curves, so another cycle on this face may crowd the same fragment differently. A molecule that may lie on top of the layer takes almost no room, so one that evaporates slowly can pile up past a layer. A metal complex's saddle is raised as its reactants are, and any other by the mean of its two sides. There are no hydrogen bonds between unlike species, so NH3 and H2O are hindered too much. In 5678 of our rev-vdW-DF2 calculations of a fragment or a saddle in a layer of another, made after this rule was chosen, the mean rise was 0.52 eV, and 0.80 eV by this rule, whose mean error was 0.50 eV (77% of the rises' mean size). 40% of those layers were of O, CO, Cl or F, and 75% on pure metals. A full layer can jam, since a step's products need their whole size in it, which can give a false lack of growth. Growth can be very sensitive to those sizes: making one residue 7% smaller cut one cycle's a hundredfold, and giving fragments that differ only in H their own sizes, in place of one, moved some onsets by over 200 K, in several functionals alike. The model also assumes that H crowds only H, that bare metal atoms crowd only each other, that a co-reactant's own O, N, halogen, Si, B, Al or Zn species crowd only each other (but for O beside a halide or oxide precursor), and that all the rest crowd each other. In DFT's layers those groups do crowd each other. The assumption stands in for a real layer's defects and for reactions on top of it, so the groups' amounts can add up to more than a real face holds. One further run has a single group. Where a layer was calculated in two cells, and its lone fragment binds more strongly in the wider one than in the narrower, that gain is left out, as is any smaller repulsion."}, "checks_against_measurements": ["This model missed our pass mark against published processes (70% of each outcome right, and temperatures within 50 K, better than guessing their median and 75% in order). So did an earlier version, whose cases guided its changes. It ran at its own doses, on flat faces, and is fitted to no case, but wasn't built blind to any. Growth counted, self-limited or not, at any temperature that the paper tried, unless one foreign solid stayed favoured. The figures are rev-vdW-DF2's. Its new cases are too few for a pass. Of 6 processes that grew the metal, it grew it in 3, but all of those are just old cases with one more dose. In 6 that grew an oxide or a nitride, it grew no metal, but nothing else either. For 7 precursors, its temperatures of decomposition were a mean 219 K from the published ones (42% of the absolute temperature; +162 K with its sign), or 120 K (23%; +40 K) if their carbon can become graphite, against 85 K for guessing their median. Many of the published ones are only upper bounds, and one is disputed. On the old cases, which are no test of the changes, it grew the metal in 19 of the 24 that did (RPBE in 4, and rev-vdW-DF2 in 2 if every adsorbate crowds every other), and wrongly in 3 of the 11 that didn't. It was off by 78 K (16%; +58 K) in 18 lowest reported temperatures of growth, against 47 K for guessing, and by 267 K (50%; +255 K) in 8 of decomposition, or 126 K (24%; +37 K) with graphite, against 86 K. Temperatures outside 50 to 650 °C count as those ends, and without graphite 9 of the 15 precursors didn't decompose below 650 °C. Most of the processes that grew the metal burn the ligands of Ru, Rh or Ir, and none confirms the model's growth from a chloride, or of a silicide or an aluminide.", "Against the tabulated enthalpies of 26 whole reactions of 12 precursors (halides, carbonyls and RuO₄), for each molecule of precursor, the mean absolute error was 1.57 eV (47% of the mean size) in rev-vdW-DF2, 1.59 (47%) in r²SCAN+rVV10, 1.94 (57%) in optB88-vdW and 1.76 (52%) in RPBE. Every one was too far uphill in every method, so the methods' spread doesn't show this error. VASP repeated three of them in all but RPBE, and was a further 0.05 to 0.36 eV uphill (2% to 13% of the error). In rev-vdW-DF2, 93 differences between them of over 0.3 eV (5.1 on average) were 15% off, and 95% had the right sign. So rev-vdW-DF2 missed our pass mark (0.5 eV and 15%). For 3 that burn two precursors' ligands, the mean absolute error was 5.53 eV (8.9% of the mean size) in rev-vdW-DF2, 4.46 (7.1%) in r²SCAN+rVV10, 5.67 (9.1%) in optB88-vdW and 4.88 (7.8%) in RPBE. So rev-vdW-DF2 missed our pass mark (the same).", "Against 15 barriers of small molecules on Ru, Rh, Ir and NiAl, derived from measurements (three are those of functionals that match molecular beams, one of them RPBE), the mean absolute error was 0.41 eV (46% of the mean size) in rev-vdW-DF2, 0.50 (55%) in r²SCAN+rVV10, 0.35 (39%) in optB88-vdW and 0.16 (18%) in RPBE. On average rev-vdW-DF2 put the 7 from the gas 0.56 eV (77%) too low, the 5 splittings on the surface 0.29 eV (31%) too low and the 3 recombinations 0.28 eV (22%) too high. In rev-vdW-DF2, 29 differences between them of over 0.2 eV (0.87 on average) were 58% off, and 86% had the right sign. So rev-vdW-DF2 missed our pass mark (0.2 eV and 25%, with differences under 50% off and 85% right in sign). RPBE met it. Trends between faces are barely tested. No measured case had a halogen, a precursor or a large ligand, or was on Mo or a silicide.", "Against 9 binding energies of H, O and small molecules on Ru, Rh and Ir, derived from measurements, the mean absolute error was 0.33 eV (29% of the mean size) in rev-vdW-DF2, 0.49 (43%) in r²SCAN+rVV10, 0.33 (29%) in optB88-vdW and 0.29 (25%) in RPBE. In rev-vdW-DF2, all of them were too strong. RPBE's error is mostly that of NH₃ and two alkanes, which it binds too weakly or not at all. In rev-vdW-DF2, 7 differences between them of over 0.2 eV (0.61 on average) were 25% off, and 100% had the right sign. So rev-vdW-DF2 missed our pass mark (0.2 eV and 25%, with differences under 50% off and 85% right in sign). Trends between faces are barely tested. No measured case had a halogen, a precursor or a large ligand, or was on Mo or a compound."], "this_network": {"fragments": 61, "steps": {"with a saddle": 81, "with no saddle on their lowest proposed path": 2, "with an estimated top": 2}, "layers": 14}, "how_steps_are_given": "Each functional's list is the reaction energy and the barrier (electronic, in eV), and log10 of the rate constant per second at 200, 300 and 400 °C. All are for the bare face, and count from reactants that lie apart, so crowding changes them. A rate is the constant times each reactant's coverage, and a landing's is for one site at its dose's pressure. The bonds and the prefactor are rev-vdW-DF2's, and the prefactor goes with the electronic barrier at 300 °C. The lists of fastest steps rank only scissions, chosen transfers and desorption, and not additions or most other reverse steps, which may be faster.", "cycle": {"simulation": "rev-vdW-DF2's at 375 °C", "outcome": "self-limited growth", "its last cycle's balance for each Rh atom, to two figures, without traces but with side reactions, which an endless supply of gas can make huge": "Rh(CH2CHCHCH2)Cp(g) + 9.3e+06 N2H4(g) → Rh(s) + 0.52 CH2CHCHCH2(g) + 0.069 C2H4(g) + 0.25 NHNH(g) + 6.2 HCN(g) + 1.8e+07 H2(g) + 9.2e+06 N2(g) + 0.58 CH4(g) + 260000 NH3(g)", "route": "One closed route along that cycle's net flows, for one unit of Rh. Others run beside it, so its net reaction needn't be the balance.", "net": {"reaction": "Rh(CH2CHCHCH2)Cp(g) + 9/2 N2H4(g) → Rh(s) + 9 HCN(g) + 10 H2(g)", "electronic energy, and free energy at 200, 300 and 400 °C with each gas at 1 bar, in eV": {"rev-vdW-DF2": [9.46, -2.31, -4.2, -6.12], "r²SCAN+rVV10": [10.93, -0.85, -2.74, -4.65], "optB88-vdW": [8.5, -3.28, -5.17, -7.08], "RPBE": [7.97, -3.81, -5.69, -7.61]}, "agreement": "The functionals agree on the sign at 300 °C, where they differ by up to 2.95 eV, or 66% of its mean size.", "by_other_methods": {"about": "Enthalpy at 298 K, partly from measurement. The gases and the solid's free atoms are in each method, in Gaussians, with rev-vdW-DF2's vibrations. The atoms condense by their elements' measured enthalpies of sublimation (CRC Handbook, 2000), and a compound forms from its elements in rev-vdW-DF2. It has no spin–orbit coupling, whose lowering of a heavy atom would put deposition further downhill. No rate or simulation uses it. Against the tabulated enthalpies of 12 reductions of gaseous halides and oxides by H₂, the mean absolute error was 0.46 eV (20% of the mean size) in ωB97M-V, 0.55 (23%) in ωB97M(2) and 0.35 (15%) in CCSD(T). So ωB97M-V missed our pass mark (0.5 eV and 15%). On the 26 reactions by which the slabs' methods were checked, the mean absolute error was 0.72 eV (21% of the mean size) in ωB97M-V, 0.85 (25%) in ωB97M(2) and 0.32 (9.4%) in CCSD(T). On the 3 that burn ligands, the mean absolute error was 1.68 eV (2.7% of the mean size) in ωB97M-V, 1.68 (2.7%) in ωB97M(2) and 0.32 (2.1%) in CCSD(T) (on the 1 that gave a value). No scored case had Rh or Ir.", "enthalpy_at_25_°C_eV": {"CCSD(T)": 5.11, "ωB97M-V": 6.07, "ωB97M(2)": 5.83}}}, "doses": [{"dose": "Rh(CH2CHCHCH2)Cp", "sum": "Rh(CH2CHCHCH2)Cp(g) → Rh(s) + CCHCHCHC* + CHCHC* + 3 H2(g) + C*", "steps": [{"step": "Rh(CH2CHCHCH2)Cp(g) → Rh(CH2CHCHCH2)(Cp)*", "rev-vdW-DF2": [-3.84, 0.0, 3.7, 3.7, 3.7], "r²SCAN+rVV10": [-4.38, 0.0, 3.7, 3.7, 3.7], "optB88-vdW": [-3.79, 0.0, 3.7, 3.7, 3.7], "RPBE": [-1.25, 0.0, 3.7, 3.7, 3.7]}, {"step": "Rh(CH2CHCHCH2)(Cp)* → Rh(Cp)* + CH2CHCHCH2*", "note": "Its top is the highest of several saddles.", "rev-vdW-DF2": [-1.41, 0.08, 12.5, 12.6, 12.7], "r²SCAN+rVV10": [-1.5, 0.08, 12.4, 12.5, 12.6], "optB88-vdW": [-1.37, 0.09, 12.3, 12.4, 12.5], "RPBE": [-1.75, 0.06, 12.7, 12.7, 12.8], "bonds_at_the_saddle": "Rh–C 2.26 Å", "log10_prefactor": 13.3}, {"step": "Rh(Cp)* → Rh* + (Cp)*", "rev-vdW-DF2": [0.12, 0.44, 8.0, 8.8, 9.4], "r²SCAN+rVV10": [0.14, 0.46, 7.9, 8.7, 9.3], "optB88-vdW": [0.11, 0.43, 8.1, 8.9, 9.5], "RPBE": [0.16, 0.58, 6.6, 7.6, 8.4], "bonds_at_the_saddle": "Rh–C 2.90 Å", "log10_prefactor": 12.7}, {"step": "(Cp)* → cyclo[CCHCHCHCH]* + H*", "rev-vdW-DF2": [0.12, 0.76, 6.8, 8.0, 8.8], "r²SCAN+rVV10": [-0.07, 0.64, 8.1, 9.1, 9.7], "optB88-vdW": [0.25, 0.91, 5.2, 6.7, 7.7], "RPBE": [0.53, 1.18, 2.4, 4.4, 5.7], "bonds_at_the_saddle": "C–H 1.58 Å", "log10_prefactor": 14.7}, {"step": "cyclo[CCHCHCHCH]* → cyclo[CCCHCHCH]* + H*", "rev-vdW-DF2": [0.24, 0.83, 5.5, 6.8, 7.7], "r²SCAN+rVV10": [0.27, 0.91, 4.6, 6.1, 7.1], "optB88-vdW": [0.27, 0.9, 4.8, 6.2, 7.3], "RPBE": [0.31, 0.83, 5.5, 6.8, 7.8], "bonds_at_the_saddle": "C–H 1.57 Å", "log10_prefactor": 14.1}, {"step": "cyclo[CCCHCHCH]* → CCHCHCHC*", "rev-vdW-DF2": [-1.0, 0.44, 9.0, 9.8, 10.3], "r²SCAN+rVV10": [-1.07, 0.44, 9.1, 9.8, 10.4], "optB88-vdW": [-1.0, 0.48, 8.6, 9.4, 10.0], "RPBE": [-1.07, 0.36, 9.9, 10.5, 10.9], "bonds_at_the_saddle": "C–C 1.85 Å", "log10_prefactor": 13.7}, {"step": "CH2CHCHCH2* → CH2CHCCH2* + H*", "rev-vdW-DF2": [0.47, 0.96, 3.7, 5.2, 6.3], "r²SCAN+rVV10": [0.45, 0.99, 3.3, 4.9, 6.1], "optB88-vdW": [0.56, 1.02, 3.0, 4.7, 5.9], "RPBE": [0.91, 1.15, 1.6, 3.5, 4.9], "bonds_at_the_saddle": "C–H 1.64 Å", "log10_prefactor": 13.6}, {"step": "CH2CHCCH2* → CH2CHCCH* + H*", "rev-vdW-DF2": [-0.5, 0.35, 10.6, 11.1, 11.4], "r²SCAN+rVV10": [-0.63, 0.28, 11.4, 11.7, 11.9], "optB88-vdW": [-0.41, 0.48, 9.2, 9.9, 10.4], "RPBE": [-0.44, 0.43, 9.8, 10.4, 10.8], "bonds_at_the_saddle": "C–H 1.43 Å", "log10_prefactor": 14.1}, {"step": "CH2CHCCH* → CHCHCCH* + H*", "rev-vdW-DF2": [-0.03, 0.56, 8.4, 9.3, 9.9], "r²SCAN+rVV10": [-0.13, 0.59, 8.1, 9.0, 9.7], "optB88-vdW": [0.04, 0.59, 8.1, 9.0, 9.7], "RPBE": [0.07, 0.52, 8.8, 9.6, 10.2], "bonds_at_the_saddle": "C–H 1.59 Å", "log10_prefactor": 14.2}, {"step": "CHCHCCH* → CHCHC* + CH*", "rev-vdW-DF2": [-0.59, 0.63, 6.2, 7.3, 8.2], "r²SCAN+rVV10": [-0.68, 0.66, 5.9, 7.1, 7.9], "optB88-vdW": [-0.54, 0.62, 6.3, 7.4, 8.2], "RPBE": [-0.61, 0.57, 6.8, 7.8, 8.6], "bonds_at_the_saddle": "C–C 2.39 Å", "log10_prefactor": 12.9}, {"step": "CH* → C* + H*", "rev-vdW-DF2": [-0.16, 0.72, 6.8, 7.9, 8.7], "r²SCAN+rVV10": [-0.24, 0.72, 6.8, 7.9, 8.7], "optB88-vdW": [-0.09, 0.81, 5.8, 7.1, 8.0], "RPBE": [-0.11, 0.77, 6.2, 7.5, 8.3], "bonds_at_the_saddle": "C–H 1.37 Å", "log10_prefactor": 14.2}, {"step": "2 H* → H2*, with no saddle by assumption", "times": "3", "note": "Many starts of H2* fell apart as they relaxed on the learned potential PET-MAD, so the simulation lets it split and rejoin with no saddle, beside any path that has one. DFT didn't test that.", "reaction_energy_eV": {"rev-vdW-DF2": 0.54, "r²SCAN+rVV10": 0.6, "optB88-vdW": 0.52, "RPBE": 0.48}}, {"step": "H2* → H2(g)", "times": "3", "rev-vdW-DF2": [0.59, 0.59, 8.3, 9.3, 10.0], "r²SCAN+rVV10": [0.75, 0.75, 6.5, 7.8, 8.7], "optB88-vdW": [0.52, 0.52, 9.0, 9.8, 10.4], "RPBE": [0.38, 0.38, 10.5, 11.1, 11.5], "log10_prefactor": 14.4}, {"step": "Rh* → Rh(s)", "reaction_energy_eV": {"rev-vdW-DF2": -0.4, "r²SCAN+rVV10": -0.39, "optB88-vdW": -0.38, "RPBE": -0.34}}]}, {"dose": "N2H4", "sum": "CCHCHCHC* + 9/2 N2H4(g) + CHCHC* + C* → 9 HCN(g) + 7 H2(g)", "steps": [{"step": "CCHCHCHC* → CHCHC* + CHC*", "rev-vdW-DF2": [-0.08, 1.17, 1.4, 3.5, 5.0], "r²SCAN+rVV10": [-0.24, 1.15, 1.6, 3.7, 5.1], "optB88-vdW": [-0.01, 1.24, 0.7, 2.9, 4.4], "RPBE": [-0.09, 1.22, 0.9, 3.0, 4.6], "bonds_at_the_saddle": "C–C 2.01 Å", "log10_prefactor": 13.8}, {"step": "N2H4(g) → N2H4*", "times": "9/2", "rev-vdW-DF2": [-1.78, 0.0, 5.2, 5.1, 5.1], "r²SCAN+rVV10": [-1.97, 0.0, 5.2, 5.1, 5.1], "optB88-vdW": [-1.76, 0.0, 5.2, 5.1, 5.1], "RPBE": [-0.93, 0.0, 5.2, 5.1, 5.1]}, {"step": "CHCHC* → CHC* + CH*", "times": "2", "rev-vdW-DF2": [-0.37, 1.21, 0.7, 2.9, 4.4], "r²SCAN+rVV10": [-0.51, 1.26, 0.2, 2.5, 4.1], "optB88-vdW": [-0.24, 1.28, -0.1, 2.3, 3.9], "RPBE": [-0.22, 1.25, 0.3, 2.5, 4.1], "bonds_at_the_saddle": "C–C 1.70 Å", "log10_prefactor": 13.5}, {"step": "N2H4* → NH2NH* + H*", "times": "9/2", "rev-vdW-DF2": [-0.37, 0.73, 7.5, 8.5, 9.2], "r²SCAN+rVV10": [-0.46, 0.77, 7.1, 8.1, 8.9], "optB88-vdW": [-0.33, 0.77, 7.0, 8.1, 8.8], "RPBE": [-0.22, 0.85, 6.2, 7.4, 8.3], "bonds_at_the_saddle": "N–H 1.61 Å", "log10_prefactor": 14.9}, {"step": "NH2NH* → NHNH* + H*", "times": "9/2", "rev-vdW-DF2": [-0.28, 0.96, 5.4, 6.8, 7.8], "r²SCAN+rVV10": [-0.41, 0.97, 5.2, 6.7, 7.7], "optB88-vdW": [-0.2, 1.04, 4.5, 6.1, 7.2], "RPBE": [0.01, 1.18, 3.0, 4.8, 6.1], "bonds_at_the_saddle": "N–H 1.51 Å", "log10_prefactor": 15.2}, {"step": "NHNH* → 2 NH*", "times": "9/2", "rev-vdW-DF2": [-1.07, 0.79, 5.8, 7.1, 8.1], "r²SCAN+rVV10": [-1.07, 0.83, 5.3, 6.8, 7.8], "optB88-vdW": [-1.1, 0.77, 6.0, 7.3, 8.2], "RPBE": [-1.23, 0.77, 5.9, 7.3, 8.2], "bonds_at_the_saddle": "N–N 1.83 Å", "log10_prefactor": 14.0}, {"step": "CHC* → CH* + C*", "times": "3", "rev-vdW-DF2": [-0.02, 1.45, -1.7, 0.9, 2.8], "r²SCAN+rVV10": [-0.16, 1.52, -2.4, 0.3, 2.3], "optB88-vdW": [0.11, 1.52, -2.4, 0.3, 2.3], "RPBE": [0.09, 1.49, -2.1, 0.6, 2.5], "bonds_at_the_saddle": "C–C 1.91 Å", "log10_prefactor": 13.7}, {"step": "CH* → C* + H*", "times": "5", "values": "as above"}, {"step": "NH* → H* + N*", "times": "9", "rev-vdW-DF2": [-0.13, 1.06, 3.4, 5.1, 6.4], "r²SCAN+rVV10": [-0.22, 1.08, 3.2, 5.0, 6.2], "optB88-vdW": [-0.1, 1.11, 2.9, 4.7, 6.0], "RPBE": [-0.1, 1.09, 3.1, 4.9, 6.2], "bonds_at_the_saddle": "N–H 1.46 Å", "log10_prefactor": 14.5}, {"step": "C* + N* → CN*", "times": "9", "rev-vdW-DF2": [0.06, 1.67, -4.6, -1.5, 0.7], "r²SCAN+rVV10": [0.15, 1.82, -6.3, -2.9, -0.5], "optB88-vdW": [-0.04, 1.57, -3.6, -0.7, 1.4], "RPBE": [0.02, 1.58, -3.7, -0.8, 1.3], "bonds_at_the_saddle": "C–N 2.11 Å", "log10_prefactor": 13.1}, {"step": "CN* + H* → HCN*", "times": "9", "rev-vdW-DF2": [0.35, 0.72, 5.3, 6.7, 7.6], "r²SCAN+rVV10": [0.43, 0.78, 4.8, 6.2, 7.3], "optB88-vdW": [0.33, 0.75, 5.1, 6.5, 7.5], "RPBE": [0.38, 0.72, 5.3, 6.7, 7.6], "bonds_at_the_saddle": "C–H 1.49 Å", "log10_prefactor": 13.1}, {"step": "HCN* → HCN(g)", "times": "9", "rev-vdW-DF2": [2.24, 2.24, -6.2, -2.2, 0.7], "r²SCAN+rVV10": [2.55, 2.55, -9.5, -4.9, -1.6], "optB88-vdW": [2.06, 2.06, -4.3, -0.6, 2.0], "RPBE": [1.31, 1.31, 3.6, 6.0, 7.6], "log10_prefactor": 17.5}, {"step": "2 H* → H2*", "times": "7", "rev-vdW-DF2": [0.54, 0.55, 7.6, 8.7, 9.6], "r²SCAN+rVV10": [0.6, 0.6, 6.9, 8.2, 9.1], "optB88-vdW": [0.52, 0.55, 7.7, 8.9, 9.6], "RPBE": [0.48, 0.5, 8.2, 9.3, 10.0], "bonds_at_the_saddle": "H–H 1.06 Å", "log10_prefactor": 13.5}, {"step": "H2* → H2(g)", "times": "7", "values": "as above"}]}]}, "competing_reactions": {"fastest_steps_of_each_reactant_and_ligand": {"Rh(CH2CHCHCH2)(Cp)*": [{"step": "Rh(CH2CHCHCH2)(Cp)* → Rh(Cp)* + CH2CHCHCH2*", "values": "as above"}, {"step": "Rh(CH2CHCHCH2)(Cp)* → Rh(CH2CHCHCH2)* + (Cp)*", "note": "Its lowest proposed path only rose, with no saddle, so the barrier is a lower bound for that path.", "rev-vdW-DF2": [-1.2, 0.13, 11.5, 11.8, 11.9], "r²SCAN+rVV10": [-1.19, 0.12, 11.6, 11.8, 12.0], "optB88-vdW": [-1.2, 0.11, 11.7, 11.9, 12.1], "RPBE": [-1.53, 0.04, 12.4, 12.5, 12.6], "log10_prefactor": 12.9}, {"step": "Rh(CH2CHCHCH2)(Cp)* → Rh(cyclo[CCHCHCHCH])(CH2CHCHCH2)* + H*", "rev-vdW-DF2": [-0.98, 0.51, 8.5, 9.2, 9.8], "r²SCAN+rVV10": [-1.06, 0.5, 8.5, 9.3, 9.8], "optB88-vdW": [-0.87, 0.61, 7.4, 8.3, 9.0], "RPBE": [-1.02, 0.59, 7.6, 8.5, 9.2], "bonds_at_the_saddle": "C–H 1.64 Å", "log10_prefactor": 13.7}, {"step": "Rh(CH2CHCHCH2)(Cp)* → Rh(CH2CHCHCH2)Cp(g)", "rev-vdW-DF2": [3.84, 3.84, -23.7, -16.5, -11.4], "r²SCAN+rVV10": [4.38, 4.38, -29.4, -21.2, -15.5], "optB88-vdW": [3.79, 3.79, -23.1, -16.0, -11.1], "RPBE": [1.25, 1.25, 3.9, 6.3, 7.9], "log10_prefactor": 17.3}], "N2H4*": [{"step": "N2H4* → 2 NH2*", "rev-vdW-DF2": [-2.1, 0.36, 10.5, 11.0, 11.4], "r²SCAN+rVV10": [-2.23, 0.46, 9.5, 10.2, 10.7], "optB88-vdW": [-2.12, 0.32, 10.9, 11.4, 11.7], "RPBE": [-2.12, 0.26, 11.5, 11.9, 12.1], "bonds_at_the_saddle": "N–N 1.89 Å", "log10_prefactor": 14.2}, {"step": "N2H4* → NH2NH* + H*", "values": "as above"}, {"step": "N2H4* → N2H4(g)", "rev-vdW-DF2": [1.78, 1.78, -1.3, 1.8, 4.0], "r²SCAN+rVV10": [1.97, 1.97, -3.3, 0.2, 2.6], "optB88-vdW": [1.76, 1.76, -1.0, 2.1, 4.2], "RPBE": [0.93, 0.93, 7.8, 9.3, 10.4], "log10_prefactor": 17.5}], "CH2CHCHCH2*": [{"step": "CH2CHCHCH2* → CH2CHCCH2* + H*", "values": "as above"}, {"step": "CH2CHCHCH2* → CH2CHCHCH2(g)", "rev-vdW-DF2": [2.88, 2.88, -12.6, -7.4, -3.7], "r²SCAN+rVV10": [3.29, 3.29, -17.0, -11.0, -6.8], "optB88-vdW": [2.79, 2.79, -11.6, -6.5, -3.0], "RPBE": [1.74, 1.74, -0.4, 2.7, 4.9], "log10_prefactor": 18.0}], "(Cp)*": [{"step": "(Cp)* → cyclo[CCHCHCHCH]* + H*", "values": "as above"}]}, "the_precursor_alone": {"about": "One dose and purge of the precursor on the clean face at 400 °C, in rev-vdW-DF2's simulation.", "gases_given_off_less_taken_up_per_nm2": {"H2(g)": 6.0, "Rh(CH2CHCHCH2)Cp(g)": -2.2, "CH2CHCHCH2(g)": 0.76, "C2H2(g)": 0.16}, "left_on_each_nm2": {"CHCHC*": 2.9, "C2*": 2.3, "C*": 0.83, "CCHCHCHC*": 0.43}, "one_of_its_routes": "Rh(CH2CHCHCH2)Cp(g) → Rh(s) + CH2CHCHCH2(g) + CCHCHCHC* + H2(g)", "steps": [{"step": "Rh(CH2CHCHCH2)Cp(g) → Rh(CH2CHCHCH2)(Cp)*", "values": "as above"}, {"step": "Rh(CH2CHCHCH2)(Cp)* → Rh(Cp)* + CH2CHCHCH2*", "values": "as above"}, {"step": "Rh(Cp)* → Rh* + (Cp)*", "values": "as above"}, {"step": "(Cp)* → cyclo[CCHCHCHCH]* + H*", "values": "as above"}, {"step": "cyclo[CCHCHCHCH]* → cyclo[CCCHCHCH]* + H*", "values": "as above"}, {"step": "cyclo[CCCHCHCH]* → CCHCHCHC*", "values": "as above"}, {"step": "CH2CHCHCH2* → CH2CHCHCH2(g)", "values": "as above"}, {"step": "2 H* → H2*, with no saddle by assumption", "values": "as above"}, {"step": "H2* → H2(g)", "values": "as above"}, {"step": "Rh* → Rh(s)", "values": "as above"}]}, "by_thermodynamics": {"about": "Each reactant's most favourable overall reaction by itself or with the film, whatever its rate, among the calculated solids and this network's gases, by rev-vdW-DF2's free energy at 300 °C.", "Rh(CH2CHCHCH2)Cp": {"reaction": "Rh(CH2CHCHCH2)Cp(g) → Rh(s) + 25/4 C(s) + 11/4 CH4(g)", "electronic energy, and free energy at 200, 300 and 400 °C with each gas at 1 bar, in eV": {"rev-vdW-DF2": [-4.74, -5.7, -5.88, -6.05], "r²SCAN+rVV10": [-4.87, -5.83, -6.01, -6.18], "optB88-vdW": [-4.88, -5.84, -6.02, -6.19], "RPBE": [-3.77, -4.73, -4.91, -5.08]}, "agreement": "The functionals agree on the sign at 300 °C, where they differ by up to 1.11 eV, or 19% of its mean size."}, "N2H4": {"reaction": "N2H4(g) → 2 H2(g) + N2(g)", "electronic energy, and free energy at 200, 300 and 400 °C with each gas at 1 bar, in eV": {"rev-vdW-DF2": [-0.21, -1.88, -2.13, -2.38], "r²SCAN+rVV10": [-0.06, -1.73, -1.98, -2.23], "optB88-vdW": [-0.34, -2.0, -2.25, -2.51], "RPBE": [-0.4, -2.07, -2.32, -2.57]}, "agreement": "The functionals agree on the sign at 300 °C, where they differ by up to 0.34 eV, or 16% of its mean size."}}, "decomposition_in_the_gas": {"method": "Single points in Gaussian bases in our DFT code, on PBE0-D3(BJ) structures, for the single steps that a search with the learned potential OrbMol-v2 found likeliest. Saddles have transition-state theory's rates, and bonds that break without one a ceiling, from rejoining at every collision. The rates are for 10 Pa of the vapour in 100 Pa of N2, and are forward ones alone, so less is lost where the products rejoin. Surfaces, chains and routes of several steps aren't counted, and can be far faster. Against 5 measured rates of silanes' and aluminium alkyls' eliminations at high pressure, the rates were off by a mean factor of 18.1 in ωB97M-V, 19.8 in PBE0-D3(BJ) and 86.0 in r²SCAN-D4. As free-energy barriers, in ωB97M-V, 8 differences between them of over 0.2 eV (0.68 on average) were 29% off, and 100% had the right sign. So ωB97M-V missed our pass mark (tenfold, with differences under 50% off and 85% right in sign). No transition metal's rate was checked, nor the slowing at low pressure. These rates aren't in the simulation.", "Rh(CH2CHCHCH2)Cp": {"fastest_at_400_°C": "Rh(CH2CHCHCH2)Cp → RhCp + CH2CHCHCH2", "doubts": ["Some of these results are doubtful; see the notes after them."], "log10 of a ceiling on the calculated channels' forward rate per second at 200, 300 and 400 °C": {"ωB97M-V": [-13.3, -7.4, -3.3], "PBE0-D3(BJ)": [-15.5, -9.2, -4.9], "r²SCAN-D4": [-17.8, -11.2, -6.5], "ωB97M(2)": [-20.0, -13.0, -8.1], "CCSD(T)": [-18.4, -11.7, -6.9]}, "notes_on_the_results": {"doubts": ["The fastest channel, Rh(CH2CHCHCH2)Cp → RhCp + CH2CHCHCH2, needs a change of spin, so its real rate may be lower by many powers of ten.", "ωB97M-V's energy of Rh(CH2CHCHCH2)Cp → RhCp + CH2CHCHCH2 is 47 kJ/mol below CCSD(T)'s 361 (both electronic), so the main value is unsure."]}}, "N2H4": {"fastest_at_400_°C": "N2H4 → 2 NH2", "doubts": ["The total lacks N2H4 → NHNH + H2, which has no rate but may be faster."], "log10 of a ceiling on the calculated channels' forward rate per second at 200, 300 and 400 °C": {"ωB97M-V": [-16.7, -11.6, -8.0], "PBE0-D3(BJ)": [-16.1, -11.1, -7.6], "r²SCAN-D4": [-13.5, -9.0, -5.9], "ωB97M(2)": [-16.8, -11.7, -8.1], "CCSD(T)": [-15.6, -10.7, -7.3]}}}}, "simulated_growth": {"about": "Simulated every 25 °C. Growth is the metal's atoms a nm² in the last cycle, and counts from 0.15. It's unlimited, as in chemical vapour deposition, if it's over 30 or if a dose of the precursor by itself still deposits over a quarter as much after 200 to 1,900 s of it, on the shared steps, which lack any traps or routes that this cycle's add. That deposit may then still be changing, by tenfold or more. What one reactant deposits otherwise is named at about that share, and etching is a net loss of the metal. Such rates assume an endless supply of gas. Self-limited growth needn't be saturated, since the cycle may clear the residues that stop a reactant by itself. A window is where growth is self-limited, the metal's share of the deposit is within 9 at.% of the film's, the precursor doesn't go on depositing with its residues, and no foreign solid is named. One is named only if it's favoured at the end of every dose (in unlimited growth, of the precursor's), among the elements and the incomplete set of compounds, nearly all binary, that were calculated. The face also has to hold over one atom a nm² of each of its foreign elements, even if only in whole ligands, so a solid may be favoured within a window too. Of several, the one that gains most for each of its atoms is named, though another may be more stable. All four functionals put every checked deposition from a halide, a carbonyl or RuO4 too far uphill, by about half of its enthalpy's mean size, so a lack of growth, or etching, may be false even where they agree.", "doubt": "In the model all sites are alike, and each fragment and top has the best place that was found, so on this face every site can act as the step's edge, and the terraces have no paths of their own. As the precursor lands, a ligand already lets go of much of its hold on the metal, so its binding includes that, and its first barriers aren't those of the whole molecule. Whether a search finds such a form is partly chance, and can make similar precursors' binding differ by over 2 eV. The precursor's carbon has no sink in the model's main runs, so any that stays shuts the face, and limits the growth by assumption. A lack of deposition by the precursor alone, or a window's upper end, is therefore no sign that it's stable. In the other limit, if its carbon can also become graphite with no barrier, which may be too easy, the precursor alone first goes on depositing at 325 °C in rev-vdW-DF2. Only bare C atoms and chains become graphite, so any other fragments can jam the face, and delay that by over 100 K.", "rev-vdW-DF2": {"outcomes": {"50 to 275 °C": "no growth of Rh, with solid C favoured", "300 to 325 °C": "self-limited growth, with solid C favoured", "350 to 650 °C": "self-limited growth"}, "°C": [100, 150, 200, 250, 300, 350, 400], "Rh in a cycle": [0, 0, 0.0055, 0, 1.1, 2.4, 1.9], "Rh from the precursor alone, with no sink for its carbon": [0, 0, 0, 0, 0, 0, 0], "Rh from the precursor alone, if its residues can form solids, and its carbon graphite, with no barrier": [0, 0.019, 0, 0, 0, 3.8, 3.8], "C left in broken ligands by its first dose": [19, 19, 19, 18, 17, 17, 16], "at_275_°C_where_the_cycles_give_no_growth": {"left_on_each_nm2": {"CHCHC*": 5.5, "N*": 1.4, "C2*": 0.12}, "most_limiting_step": "N2H4(g) → N2H4*, in the dose and purge of N2H4. Its barrier on the bare face is 0.00 eV. Made ten times faster both ways, it raises the growth a few cycles later from 0.061 to 1.4, the most of 34 tried that pile up no residue. Over the last 20 of 200 more cycles the mean growth is 1.4 with that haste, and 0.061 without."}}, "r²SCAN+rVV10": {"outcomes": {"50 to 275 °C": "no growth of Rh, with solid C favoured", "300 to 325 °C": "self-limited growth, with solid C favoured", "350 to 650 °C": "self-limited growth"}, "°C": [100, 150, 200, 250, 300, 350, 400], "Rh in a cycle": [0, 0, 0.0053, 0, 0.59, 2.5, 1.9], "Rh from the precursor alone, with no sink for its carbon": [0, 0, 0, 0, 0, 0, 0], "Rh from the precursor alone, if its residues can form solids, and its carbon graphite, with no barrier": [0, 0, 0.011, 0, 0, 0, 3.5], "C left in broken ligands by its first dose": [19, 19, 19, 18, 18, 17, 17], "at_275_°C_where_the_cycles_give_no_growth": {"left_on_each_nm2": {"CHCHC*": 5.7, "N*": 2.0}, "most_limiting_step": "CHCHC* → CHC* + CH*, in the dose and purge of N2H4. Its barrier on the bare face is 1.26 eV. Made ten times faster both ways, it raises the growth a few cycles later from 5e-05 to 0.00013, the most of 43 tried that pile up no residue. Over the last 20 of 200 more cycles the mean growth is 0.00064 with that haste, and 5e-05 without."}}, "optB88-vdW": {"outcomes": {"50 to 250 °C": "no growth of Rh, with solid C favoured", "275 to 300 °C": "self-limited growth, with solid C favoured", "325 to 650 °C": "self-limited growth"}, "°C": [100, 150, 200, 250, 300, 350, 400], "Rh in a cycle": [0, 0, 0.0068, 0, 2.4, 3.0, 2.3], "Rh from the precursor alone, with no sink for its carbon": [0, 0, 0, 0, 0, 0, 0.025], "Rh from the precursor alone, if its residues can form solids, and its carbon graphite, with no barrier": [0, 0, 0, 0, 0, 4.0, 3.9], "C left in broken ligands by its first dose": [19, 19, 19, 18, 18, 17, 16], "at_250_°C_where_the_cycles_give_no_growth": {"left_on_each_nm2": {"CHCHC*": 5.7, "N*": 1.7}, "most_limiting_step": "CHCHC* → CHC* + CH*, in the dose and purge of N2H4. Its barrier on the bare face is 1.28 eV. Made ten times faster both ways, it raises the growth a few cycles later from 5.9e-05 to 0.00021, the most of 34 tried that pile up no residue. Over the last 20 of 200 more cycles the mean growth is 0.00065 with that haste, and 5.9e-05 without."}}, "RPBE": {"outcomes": {"50 to 250 °C": "no growth of Rh, with solid C favoured", "275 °C": "self-limited growth, with solid C favoured", "300 to 650 °C": "self-limited growth"}, "°C": [100, 150, 200, 250, 300, 350, 400], "Rh in a cycle": [0, 0, 0.0061, 0.019, 2.4, 2.3, 2.0], "Rh from the precursor alone, with no sink for its carbon": [0, 0, 0, 0, 0, 0, 0], "Rh from the precursor alone, if its residues can form solids, and its carbon graphite, with no barrier": [0.0058, 0.016, 0, 5.8, 5.8, 8.0, 5000], "still_changing_in_the_last_cycle": "50 °C", "earlier_cycles_that_did_grow_where_the_last_doesn't,_if_ten_or_more": {"50 °C": 73, "75 °C": 10}, "C left in broken ligands by its first dose": [11, 14, 14, 12, 12, 12, 11], "at_250_°C_where_the_cycles_give_no_growth": {"left_on_each_nm2": {"CHCHC*": 5.4, "N*": 1.9, "C2*": 0.12, "C*": 0.072}, "most_limiting_step": "CHC* → CH* + C*, in the dose and purge of N2H4. Its barrier on the bare face is 1.49 eV. Made ten times faster both ways, it raises the growth a few cycles later from 0.019 to 0.19, the most of 37 tried that pile up no residue. Over the last 20 of 200 more cycles the mean growth is 0.94 with that haste, and 0.019 without."}}, "rev-vdW-DF2, if every adsorbate crowds every other": {"50 to 375 °C": "no growth of Rh, with solid C favoured", "400 to 650 °C": "self-limited growth"}}, "one_simulated_cycle": {"about": "Cycle 3 of rev-vdW-DF2's simulation at 375 °C, on each nm². Only the largest amounts are given.", "doses": [{"dose": "Rh(CH2CHCHCH2)Cp", "gases_given_off_less_taken_up": {"H2(g)": 4.2, "Rh(CH2CHCHCH2)Cp(g)": -2.0, "CH2CHCHCH2(g)": 1.0, "HCN(g)": 0.33, "N2(g)": 0.19, "C2H2(g)": 0.019}, "left_after_its_purge": {"CHCHC*": 2.7, "C2*": 2.5, "C*": 1.0, "CCHCHCHC*": 0.37, "N*": 0.18}}, {"dose": "N2H4", "gases_given_off_less_taken_up": {"H2(g)": 36000000, "N2H4(g)": -18000000, "N2(g)": 18000000, "NH3(g)": 510000, "HCN(g)": 12, "CH4(g)": 1.1, "NHNH(g)": 0.49}, "left_after_its_purge": {"C*": 2.4, "N*": 0.56, "CN*": 0.32}}]}, "simulated_window_up_to_400_°C": {"rev-vdW-DF2": "350 to 400 °C", "r²SCAN+rVV10": "350 to 400 °C", "optB88-vdW": "325 to 400 °C", "RPBE": "300 to 400 °C", "agreement": "All have one, and share 350 to 400 °C.", "rev-vdW-DF2, if every adsorbate crowds every other": "400 °C", "what the precursor's own deposition leaves of each window if its carbon can also become graphite with no barrier": {"rev-vdW-DF2": "none", "r²SCAN+rVV10": "350 °C", "optB88-vdW": "325 °C", "RPBE": "none"}, "caveat": "Within rev-vdW-DF2's window, a long dose of the precursor by itself favours solid C. It might go on decomposing on that solid, which the model can't show, so a real window may end far lower.", "solids_within_a_cycle": "At 375 °C rev-vdW-DF2 favours solid C after Rh(CH2CHCHCH2)Cp, by 1.08 eV an atom. The model keeps such atoms on top, for another dose to remove, so a real film may be less pure, or that solid.", "self-limited growth, without the window's other conditions": {"rev-vdW-DF2": "300 to 400 °C", "r²SCAN+rVV10": "300 to 400 °C", "optB88-vdW": "275 to 400 °C", "RPBE": "275 to 400 °C"}}}